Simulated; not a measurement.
{"formula": "Mg3MnRh3", "space_group": "R-3m", "property": "magnetocrystalline anisotropy and orbital moments", "method": {"name": "r²SCAN with spin–orbit coupling, in the projected form, by second variation, summed by tetrahedra", "program": "dft", "known_error": "On 20 ferromagnetic metals in our tests, given their measured structures and orders, it had the measured easy direction for 16 and the anisotropy constant within a factor of two for 10, but another order can reverse its sign. r²SCAN has no unique form for spins that can tilt. On 60 random magnets with small cells, in the DFT code but with smearing, older PAW data and coarser k-meshes, the spin–orbit part in its multicollinear form, which we trust less, differed from the projected form's by a median of 21%, and had the other sign for 6. In the projected form, second variation came within 10% of self-consistent runs for 56 of the 58 of those that had both."}, "notes": ["These values belong to the calculated collinear order, which may well not be the real one, and another order would have others.", "The anisotropy is for 0 K, and includes the dipolar energy. We haven't tested the orbital moments against measurements.", "The remaining notes are on the crystal's structure and ground state.", "r²SCAN can give a metal moments that are too large, or that the real one lacks, and can choose the wrong order."], "caution": "The crystal's structure or ground state is in some doubt; see the notes after the results.", "structure": {"cell": {"a": 8.616, "c": 5.353}, "sites": [["Mg", "9d", 0.5, 0, 0.5], ["Mn", "3b", 0, 0, 0.5], ["Rh", "9e", 0.5, 0, 0]], "relaxed_in": "r²SCAN", "starting_structure": "a calculated one from the Alexandria database"}, "values": {"anisotropy_constant_MJ_per_m3": 0.23, "anisotropy_energy_meV_per_magnetic_atom": 0.16, "easy_axis": "[−0.43 −0.87 1]", "hard_axis": "a", "direction_is_clear_of_the_k_point_error": true, "orbital_moments_μB": {"spins along [−0.43 −0.87 1]": {"Mn": 0.018, "Rh": -0.006}, "spins along [0.30 0.59 1]": {"Mn": 0.023, "Rh": -0.002}}}, "ground_state": {"method": "r²SCAN", "program": "dft", "energy_above_hull_meV_per_atom": 51, "magnetic_order": "antiferromagnetic"}, "notes_on_the_results": {"notes": ["In the calculated order, spins are opposed in 1/3 of the Mn–Mn pairs at 5.28 Å and in all at 5.35 Å. The real crystal's pattern can be another.", "Spin–orbit coupling is added to the collinear state by second variation. In r²SCAN the spin moments within atomic spheres are Mn ±4.03; Rh ±0.09 and 0.00 μB.", "The easiest direction is [−0.43 −0.87 1]. Spins along [0.30 0.59 1] cost 0.164 meV per magnetic atom more, and along a, the hardest, 0.236. The barrier between the first two is K = 0.229 MJ/m³, to within about 0.011 from the k-points and how they are summed. The order has less symmetry than the crystal, and this is for the domain whose spins are reversed by the shortest step along [1 2 −1] and kept by that along [211].", "In meV per magnetic atom, the energy along [0.30 0.59 1] less that along [−0.43 −0.87 1] is made of +0.224 from spin–orbit coupling in second variation with smearing, −0.012 from removing the smearing and −0.047 from the dipolar fields between the atoms (without a sample's shape). Half the change in each element's spin–orbit energy is Mg −0.001, Mn −0.051, Rh +0.265. That splits what two elements cause together equally between them, and would add up to the first part if second order were exact.", "Orbital moments are means over a site's atoms, projected on orthogonalised (Löwdin) atomic orbitals, in second variation, and positive where parallel to the atom's spin.", "The dipolar part is summed over the spin density of the run without spin–orbit coupling. It leaves out each atom's field on itself, taking an atom to be all the points that lie nearest to it. With touching spheres as the atoms, it would be −0.051 meV per magnetic atom, in place of −0.047.", "In its projected form, r²SCAN sees the spin density only along the direction that is being tested, so a tilt of the spins away from that direction has no exchange field.", "The finest k-mesh has 1,440 points. The directions' energies are summed on it by tetrahedra, which have no smearing but converge more slowly with the k-mesh. The density, the spin and orbital moments and the elements' shares have a Gaussian smearing of 0.1 eV. The PAW data and the cutoff, of 528 eV, are the defaults of the DFT code.", "The remaining notes are on the crystal's structure and ground state.", "A non-collinear magnetic order, of which none was calculated, is likely to be lower."]}, "run_times": {"this_property": ["r²SCAN single point (14 atoms, 180 k-points, spin-polarised): 26 s on 8 vCPUs (Intel Xeon).", "NumPy and SciPy, dipolar sum over the spin density: 5 s on 8 vCPUs (Intel Xeon).", "r²SCAN single point with force-theorem magnetic anisotropy, continued from the converged state (14 atoms, 180 k-points, 1,440-point k-mesh for the non-self-consistent bands, spin-polarised): 5.2 min on 8 vCPUs (Intel Xeon).", "Together these used 45 vCPU-minutes."]}}